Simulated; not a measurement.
{"formula": "Hf2MnFe3", "space_group": "R-3m", "property": "magnetic ground state among collinear orders", "method": {"name": "r²SCAN", "program": "dft", "known_error": "On metals of V to Ni other than oxides and halides in our tests, it told rightly whether a magnet has a net moment or is an antiferromagnet in 82 of 96, made strong magnets' net moments 14% too large on average, and gave moments to 13 of 22 that have no magnetic order. Its competing phases and elements may have used any of our builds. Put on one zero, their energies agreed within 0.13 meV per atom in nine of ten, but about one magnetic run in fifty ended in another state."}, "notes": ["The moments are spins alone, and a site's is that within a sphere whose radius is about 0.4 of its atom's shortest bond.", "The values with spin–orbit coupling rest on a further run, with no atom moved and the spins started along c. All the others leave it out.", "The polarisation is averaged over about 0.1 eV.", "Moments that are too large can reverse the polarisation's sign, as they do in iron.", "r²SCAN puts the magnetic metals Cr, Fe and Co too low in energy beside many of their compounds, so one that has been made can seem unstable, most of all where that element is among its competing phases.", "In our tests r²SCAN made most magnetic metals' net moments too large, a few by over half. A weak moment can be several times too large, and even a large one may not be real."], "caution": "Some of these results are doubtful; see the notes after them.", "values": {"magnetic_order": "ferrimagnetic", "kind_of_order_is_decided_in_this_method": true, "net_moment_μB_per_formula_unit": 7.2, "magnetisation_T": 0.96, "site_moments_μB": {"Hf": -0.64, "Mn": 2.73, "Fe": 2.37}, "spin_polarisation_at_fermi_level_percent": 35, "with_spin_orbit": {"sizes_of_spin_moments_μB": {"Hf": 0.63, "Mn": 2.73, "Fe": 2.37}, "net_spin_moment_μB_per_formula_unit": 7.24}, "without_it_on_the_same_k_points": {"sizes_of_spin_moments_μB": {"Hf": 0.64, "Mn": 2.73, "Fe": 2.37}, "net_spin_moment_μB_per_formula_unit": 7.21}, "list_of_orders": [{"order": "parallel spins on Mn and Fe with Hf opposed", "energy_meV_per_magnetic_atom": 0}, {"order": "spins opposed in none of the Fe–Fe pairs at 2.48 Å and half of the Fe–Mn pairs at 2.51 Å", "energy_meV_per_magnetic_atom": 95}, {"order": "spins opposed in 1/3 of the Fe–Fe pairs at 2.48 Å and 1/6 of the Fe–Mn pairs at 2.51 Å", "energy_meV_per_magnetic_atom": 154}, {"order": "Fe opposed to Mn (spins opposed in none of the Fe–Fe pairs at 2.48 Å and all of the Fe–Mn pairs at 2.51 Å)", "energy_meV_per_magnetic_atom": 199}]}, "structure": {"cell": {"a": 4.951, "c": 12.396}, "sites": [["Hf", "6c", 0, 0, 0.3755], ["Mn", "3a", 0, 0, 0], ["Fe", "9d", 0.5, 0, 0.5]], "relaxed_in": "r²SCAN", "starting_structure": "a calculated one from the Alexandria database"}, "ground_state": {"method": "r²SCAN", "program": "dft", "energy_above_hull_meV_per_atom": 14}, "notes_on_the_results": {"notes": ["By their coarse meshes of k-points, the list's energies can be several meV off.", "This is the lowest state found from 17 collinear starts. The list's distances and energies, per Mn or Fe atom, are from rougher runs with fewer k-points, on the structure relaxed from parallel spins. With the two compared states relaxed and with the full k-points, the best other state whose large spins aren't parallel lies 93 meV per Mn or Fe atom higher. The list leaves out further states, from +190 up."]}}